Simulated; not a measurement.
{"series": "A metal's adatom takes a ligand from the terrace and desorbs (the element that it takes: F; the atoms of that element that it already has: 3; its other ligands, which are O atoms: 1; the atoms of that element on the cell's terrace: 1)", "what_changes": "the metal and its face", "about": "These values are gathered from the members' own records, and the series may have further members that aren't given here. A pair of members is compared in the methods that have both. The methods disagree on it if two put it in opposite orders, each by more than any stated margin, and it's otherwise too close to tell if one is within that margin. Signs are counted likewise. A percentage is null where the mean size is within the margin. Agreement between methods doesn't show that they're right.", "quantities": [{"quantity": "the reaction energy of the ligand's uptake, to the lowest adsorbed product found, in eV", "methods_and_checks": ["Plane-wave PAW DFT on slabs in the DFT code, with no zero-point terms. A learned potential proposed the structures, r²SCAN+rVV10 converged them, and any other method is a single point on those. This sort of step hasn't been checked against measurements. In a related check of 14 measured bonds of H, O, Cl and I atoms to metals, r²SCAN+rVV10 overbound by a mean 12% (28% in the four with a halogen), where RPBE erred by 5%. RPBE has no dispersion term, so can put a state that dispersion binds, as it does a large adsorbed molecule, far too high. The methods' agreement is therefore also counted without it."], "members": [{"member": "Mo on Mo(110)", "note": "Its own record lists a doubt. It counts from a form of the surface 0.12 eV below the prepared one. One of its adsorbed product's ligands still sits in a hollow of the terrace.", "r²SCAN+rVV10": 0.68, "rev-vdW-DF2": 0.62, "RPBE": 0.65}, {"member": "W on W(110)", "note": "It counts from a form of the surface 0.15 eV below the prepared one.", "r²SCAN+rVV10": 0.87, "rev-vdW-DF2": 0.8, "RPBE": 0.8}], "agreement": {"margin": 0.03, "all methods but RPBE": {"on_each_member's_sign": {"agree": 2, "disagree": 0}, "on_each_pair's_order": {"agree": 1, "disagree": 0}}, "all methods": {"on_each_member's_sign": {"agree": 2, "disagree": 0}, "on_each_pair's_order": {"agree": 1, "disagree": 0}}, "rev-vdW-DF2 against r²SCAN+rVV10": {"on_each_member's_sign": {"agree": 2, "disagree": 0}, "on_each_pair's_order": {"agree": 1, "disagree": 0}, "mean_difference": -0.065, "mean_absolute_difference_as_percent_of_the_mean_size": 8.4, "mean_absolute_difference_in_changes_between_members_as_percent_of_their_mean_size": 5.3}, "RPBE against r²SCAN+rVV10": {"on_each_member's_sign": {"agree": 2, "disagree": 0}, "on_each_pair's_order": {"agree": 1, "disagree": 0}, "mean_difference": -0.05, "mean_absolute_difference_as_percent_of_the_mean_size": 6.5, "mean_absolute_difference_in_changes_between_members_as_percent_of_their_mean_size": 21.1}}}, {"quantity": "the desorption energy of the lowest adsorbed product found, in eV", "methods_and_checks": ["Plane-wave PAW DFT on slabs in the DFT code, with no zero-point terms. A learned potential proposed the structures, r²SCAN+rVV10 converged them, and any other method is a single point on those. This sort of step hasn't been checked against measurements. In a related check of 14 measured bonds of H, O, Cl and I atoms to metals, r²SCAN+rVV10 overbound by a mean 12% (28% in the four with a halogen), where RPBE erred by 5%. RPBE has no dispersion term, so can put a state that dispersion binds, as it does a large adsorbed molecule, far too high. The methods' agreement is therefore also counted without it."], "members": [{"member": "Mo on Mo(110)", "note": "Its own record lists a doubt. One of its adsorbed product's ligands still sits in a hollow of the terrace.", "r²SCAN+rVV10": 4.19, "rev-vdW-DF2": 3.61, "RPBE": 1.99}, {"member": "W on W(110)", "r²SCAN+rVV10": 3.34, "rev-vdW-DF2": 2.81, "RPBE": 1.35}], "agreement": {"margin": 0.03, "all methods but RPBE": {"on_each_member's_sign": {"agree": 2, "disagree": 0}, "on_each_pair's_order": {"agree": 1, "disagree": 0}}, "all methods": {"on_each_member's_sign": {"agree": 2, "disagree": 0}, "on_each_pair's_order": {"agree": 1, "disagree": 0}}, "rev-vdW-DF2 against r²SCAN+rVV10": {"on_each_member's_sign": {"agree": 2, "disagree": 0}, "on_each_pair's_order": {"agree": 1, "disagree": 0}, "mean_difference": -0.555, "mean_absolute_difference_as_percent_of_the_mean_size": 14.7, "mean_absolute_difference_in_changes_between_members_as_percent_of_their_mean_size": 5.9}, "RPBE against r²SCAN+rVV10": {"on_each_member's_sign": {"agree": 2, "disagree": 0}, "on_each_pair's_order": {"agree": 1, "disagree": 0}, "mean_difference": -2.09, "mean_absolute_difference_as_percent_of_the_mean_size": 55.6, "mean_absolute_difference_in_changes_between_members_as_percent_of_their_mean_size": 24.7}}}, {"quantity": "the reaction energy, to the product in the gas, in eV", "methods_and_checks": ["Plane-wave PAW DFT on slabs in the DFT code, with no zero-point terms. A learned potential proposed the structures, r²SCAN+rVV10 converged them, and any other method is a single point on those. This sort of step hasn't been checked against measurements. In a related check of 14 measured bonds of H, O, Cl and I atoms to metals, r²SCAN+rVV10 overbound by a mean 12% (28% in the four with a halogen), where RPBE erred by 5%. RPBE has no dispersion term, so can put a state that dispersion binds, as it does a large adsorbed molecule, far too high. The methods' agreement is therefore also counted without it."], "members": [{"member": "Mo on Mo(110)", "note": "Its own record lists a doubt. It counts from a form of the surface 0.12 eV below the prepared one. One of its adsorbed product's ligands still sits in a hollow of the terrace.", "r²SCAN+rVV10": 4.87, "rev-vdW-DF2": 4.23, "RPBE": 2.64}, {"member": "W on W(110)", "note": "It counts from a form of the surface 0.15 eV below the prepared one.", "r²SCAN+rVV10": 4.22, "rev-vdW-DF2": 3.61, "RPBE": 2.15}], "agreement": {"margin": 0.03, "all methods but RPBE": {"on_each_member's_sign": {"agree": 2, "disagree": 0}, "on_each_pair's_order": {"agree": 1, "disagree": 0}}, "all methods": {"on_each_member's_sign": {"agree": 2, "disagree": 0}, "on_each_pair's_order": {"agree": 1, "disagree": 0}}, "rev-vdW-DF2 against r²SCAN+rVV10": {"on_each_member's_sign": {"agree": 2, "disagree": 0}, "on_each_pair's_order": {"agree": 1, "disagree": 0}, "mean_difference": -0.625, "mean_absolute_difference_as_percent_of_the_mean_size": 13.8, "mean_absolute_difference_in_changes_between_members_as_percent_of_their_mean_size": 4.6}, "RPBE against r²SCAN+rVV10": {"on_each_member's_sign": {"agree": 2, "disagree": 0}, "on_each_pair's_order": {"agree": 1, "disagree": 0}, "mean_difference": -2.15, "mean_absolute_difference_as_percent_of_the_mean_size": 47.3, "mean_absolute_difference_in_changes_between_members_as_percent_of_their_mean_size": 24.6}}}]}